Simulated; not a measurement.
{"series": "P on N's site in β-Si3N4, at each charge, as a scatterer of heat", "what_changes": "the charge", "about": "These values are gathered from the members' own records, and the series may have further members that aren't given here. A pair of members is compared in the methods that have both. The methods disagree on it if two put it in opposite orders, each by more than any stated margin, and it's otherwise too close to tell if one is within that margin. Signs are counted likewise. A percentage is null where the mean size is within the margin. Agreement between methods doesn't show that they're right.", "quantities": [{"quantity": "the thermal resistivity that 1e20 defects per cm³ add at 300 K, in m K/kW", "methods_and_checks": ["Each value is from VASP's force constants in that method, our T-matrix for one defect, and phono3py's Boltzmann equation, with our own sum over the three lowest branches. HSE06 and PBEsol take part of their force constants from r²SCAN, so the three aren't independent. Scattering by free carriers is left out, and for dopants that give them the measured added resistivity is typically four times r²SCAN's. For other impurities r²SCAN's is typically off by a factor of 1.6, either way. Both missed our pass mark of 1.5. Defects nearly always lower the conductivity, so the tally of signs says little here."], "members": [{"member": "a charge of +1", "note": "It's rough in PBEsol, for a reason that its own record gives. It's at 6h (0.3303, 0.299, 0.25). Our conductivity of pure β-Si3N4 is 1.5 to 2 times the measured one.", "r²SCAN": 7.21, "HSE06": 7.49, "PBEsol": 8.88}, {"member": "a charge of 0", "note": "It's at 6h (0.3303, 0.299, 0.25). In r²SCAN the guest has moved 0.8 Å off the site of the N that it replaces, so it isn't a plain substitution. Our conductivity of pure β-Si3N4 is 1.5 to 2 times the measured one.", "r²SCAN": 4.47, "HSE06": 4.53, "PBEsol": 5.46}, {"member": "a charge of −2", "note": "It's at 6h (0.3303, 0.299, 0.25). In r²SCAN the guest has moved 0.8 Å off the site of the N that it replaces, so it isn't a plain substitution. Our conductivity of pure β-Si3N4 is 1.5 to 2 times the measured one.", "r²SCAN": 6.93, "HSE06": 6.99, "PBEsol": 8.26}], "agreement": {"all methods": {"on_each_member's_sign": {"agree": 3, "disagree": 0}, "on_each_pair's_order": {"agree": 3, "disagree": 0}}, "HSE06 against r²SCAN": {"on_each_member's_sign": {"agree": 3, "disagree": 0}, "on_each_pair's_order": {"agree": 3, "disagree": 0}, "mean_difference": 0.133, "mean_absolute_difference_as_percent_of_the_mean_size": 2.1, "mean_absolute_difference_in_changes_between_members_as_percent_of_their_mean_size": 8.0}, "PBEsol against r²SCAN": {"on_each_member's_sign": {"agree": 3, "disagree": 0}, "on_each_pair's_order": {"agree": 3, "disagree": 0}, "mean_difference": 1.33, "mean_absolute_difference_as_percent_of_the_mean_size": 21.4, "mean_absolute_difference_in_changes_between_members_as_percent_of_their_mean_size": 24.8}}}, {"quantity": "the fall in the conductivity, as a mean over directions, at 300 K with 1e20 defects per cm³, in per cent", "methods_and_checks": ["Each value is from VASP's force constants in that method, our T-matrix for one defect, and phono3py's Boltzmann equation, with our own sum over the three lowest branches. HSE06 and PBEsol take part of their force constants from r²SCAN, so the three aren't independent. Scattering by free carriers is left out, and for dopants that give them the measured added resistivity is typically four times r²SCAN's. For other impurities r²SCAN's is typically off by a factor of 1.6, either way. Both missed our pass mark of 1.5. Defects nearly always lower the conductivity, so the tally of signs says little here."], "members": [{"member": "a charge of +1", "note": "It's rough in PBEsol, for a reason that its own record gives. It's at 6h (0.3303, 0.299, 0.25). Our conductivity of pure β-Si3N4 is 1.5 to 2 times the measured one.", "r²SCAN": 60.0, "HSE06": 60.8, "PBEsol": 59.4}, {"member": "a charge of 0", "note": "It's at 6h (0.3303, 0.299, 0.25). In r²SCAN the guest has moved 0.8 Å off the site of the N that it replaces, so it isn't a plain substitution. Our conductivity of pure β-Si3N4 is 1.5 to 2 times the measured one.", "r²SCAN": 48.2, "HSE06": 48.4, "PBEsol": 47.4}, {"member": "a charge of −2", "note": "It's at 6h (0.3303, 0.299, 0.25). In r²SCAN the guest has moved 0.8 Å off the site of the N that it replaces, so it isn't a plain substitution. Our conductivity of pure β-Si3N4 is 1.5 to 2 times the measured one.", "r²SCAN": 59.1, "HSE06": 59.2, "PBEsol": 57.7}], "agreement": {"margin": 1.0, "all methods": {"on_each_member's_sign": {"agree": 3, "disagree": 0}, "on_each_pair's_order": {"agree": 2, "disagree": 0, "too_close_to_tell": 1}}, "HSE06 against r²SCAN": {"on_each_member's_sign": {"agree": 3, "disagree": 0}, "on_each_pair's_order": {"agree": 2, "disagree": 0, "too_close_to_tell": 1}, "mean_difference": 0.367, "mean_absolute_difference_as_percent_of_the_mean_size": 0.7, "mean_absolute_difference_in_changes_between_members_as_percent_of_their_mean_size": 5.9}, "PBEsol against r²SCAN": {"on_each_member's_sign": {"agree": 3, "disagree": 0}, "on_each_pair's_order": {"agree": 2, "disagree": 0, "too_close_to_tell": 1}, "mean_difference": -0.933, "mean_absolute_difference_as_percent_of_the_mean_size": 1.7, "mean_absolute_difference_in_changes_between_members_as_percent_of_their_mean_size": 6.8}}}, {"quantity": "the guest's mean stiffness against being moved alone, as a change in per cent from that of the atom that it replaces", "methods_and_checks": ["Each value is from VASP's force constants in that method, our T-matrix for one defect, and phono3py's Boltzmann equation, with our own sum over the three lowest branches. HSE06 and PBEsol take part of their force constants from r²SCAN, so the three aren't independent. Scattering by free carriers is left out, and for dopants that give them the measured added resistivity is typically four times r²SCAN's. For other impurities r²SCAN's is typically off by a factor of 1.6, either way. Both missed our pass mark of 1.5."], "members": [{"member": "a charge of +1", "note": "It's rough in PBEsol, for a reason that its own record gives. It's at 6h (0.3303, 0.299, 0.25). Our conductivity of pure β-Si3N4 is 1.5 to 2 times the measured one.", "r²SCAN": -22.0, "HSE06": -25.0, "PBEsol": -26.0}, {"member": "a charge of 0", "note": "It's at 6h (0.3303, 0.299, 0.25). In r²SCAN the guest has moved 0.8 Å off the site of the N that it replaces, so it isn't a plain substitution. Our conductivity of pure β-Si3N4 is 1.5 to 2 times the measured one.", "r²SCAN": -15.0, "HSE06": -17.0, "PBEsol": -19.0}, {"member": "a charge of −2", "note": "It's at 6h (0.3303, 0.299, 0.25). In r²SCAN the guest has moved 0.8 Å off the site of the N that it replaces, so it isn't a plain substitution. Our conductivity of pure β-Si3N4 is 1.5 to 2 times the measured one.", "r²SCAN": -26.0, "HSE06": -27.0, "PBEsol": -30.0}], "agreement": {"margin": 2.0, "all methods": {"on_each_member's_sign": {"agree": 3, "disagree": 0}, "on_each_pair's_order": {"agree": 2, "disagree": 0, "too_close_to_tell": 1}}, "HSE06 against r²SCAN": {"on_each_member's_sign": {"agree": 3, "disagree": 0}, "on_each_pair's_order": {"agree": 2, "disagree": 0, "too_close_to_tell": 1}, "mean_difference": -2.0, "mean_absolute_difference_as_percent_of_the_mean_size": 9.5, "mean_absolute_difference_in_changes_between_members_as_percent_of_their_mean_size": 18.2}, "PBEsol against r²SCAN": {"on_each_member's_sign": {"agree": 3, "disagree": 0}, "on_each_pair's_order": {"agree": 3, "disagree": 0}, "mean_difference": -4.0, "mean_absolute_difference_as_percent_of_the_mean_size": 19.0, "mean_absolute_difference_in_changes_between_members_as_percent_of_their_mean_size": 0.0}}}]}